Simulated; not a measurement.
{"formula": "Cd4BeSe5", "space_group": "I-4", "property": "point defect", "of": {"defect": "Se vacancy", "site": ["Se", "2c", 0, 0.5, 0.25]}, "method": {"name": "HSE06 supercell at one k-point, with the atoms held where r²SCAN+rVV10 left them after a search in PBEsol, and corrected for its size", "program": "VASP 6.6.1, with our DFT code for the band gap and the permittivities, and pydefect 0.10.1 for the correction", "known_error": "Seven anion vacancies' levels were 0.5 eV from measured ones on average."}, "notes": ["Charges from +2 to −2 were calculated, in a supercell of 50 atoms whose images lie 11.0 Å apart. There, at one mean-value k-point, away from Γ, VASP relaxed 14 defect structures with PBEsol, and then, with r²SCAN+rVV10, the best at each charge that the defect held. A relaxation stops, often at its first step in the second functional, once it is predicted to gain under 4 meV more in the first or 8 meV in the second, and that gain is counted. One that runs out of steps may have up to 50 meV left. The size correction (after Kumagai and Oba) uses a static permittivity of 9.7 to 9.8 by axis. Of two sites it is on the one that is lowest at a charge of +2, by 0.08 eV in PBEsol. Its other charges were started only there, and on another site its levels may differ.", "The remaining notes are on the crystal's structure and ground state.", "The gap in r²SCAN+rVV10 is typically 20 to 30% too narrow, by our tests."], "structure": {"cell": {"a": 9.291, "c": 5.929}, "sites": [["Cd", "8g", 0.1036, 0.2903, 0.4995], ["Be", "2a", 0, 0, 0], ["Se", "2c", 0, 0.5, 0.25], ["Se", "8g", 0.085, 0.8198, 0.7844]], "relaxed_in": "r²SCAN+rVV10", "starting_structure": "a calculated one, made by putting other elements into a structure from the Materials Project or the Crystallography Open Database and relaxing it with the learned potential PET-OMat"}, "values": {"host_band_gap_eV": 1.97, "stable_charges": [2, 0], "transition_levels": [{"charges": "+2/0", "above_valence_band_eV": 1.16, "below_conduction_band_eV": 0.81}]}, "ground_state": {"method": "r²SCAN+rVV10", "program": "our DFT code", "energy_above_hull_meV_per_atom": 15, "magnetic_order": "none"}, "notes_on_the_results": {"notes": ["VASP then ran HSE06 on five of the defect's structures and on the perfect cell, with the atoms held. Those are the states that were stable in r²SCAN or might become so, and the hybrid hasn't tested any other charge. The valence-band top is the perfect cell's highest level, moved by r²SCAN's step from its k-point to the true top, and the gap of 2.0 eV is HSE06's by our DFT code.", "As the Fermi level rises through the gap, the defect's charge goes from +2 to 0. (+2/0) lies 1.16 eV above the valence-band top and 0.81 eV below the conduction-band bottom. It takes more than one electron at once (negative U), and there the charge +1 lies 0.44 eV higher. No negative state was found to be stable in the gap (though the crossing (0/−1) lies only 0.32 eV inside the conduction band).", "Counting from the valence-band top, the study from r²SCAN+rVV10's energies, in the same gap, has (+2/0) at 0.91 eV.", "At a charge of +2, its 4 nearest Cd (at first 2.63 Å away) move about 0.55 Å outwards. At a charge of 0, its 4 nearest Cd (at first 2.63 Å away) move about 0.55 Å inwards."]}, "run_times": {"this_property": ["Our DFT code, r²SCAN single point, 2 runs (10 atoms): 8 s (32 k-points) and 23 s (160 k-points) on 4 vCPUs (AMD EPYC).", "Our DFT code, r²SCAN single point with band energies, 2 runs (10 atoms, 32 k-points): 9 s (bands at 3 k-points) and 19 s (bands at 42 k-points) on 4 vCPUs (AMD EPYC).", "Our DFT code, HSE06 single point (10 atoms, 45 k-points): 55 s on 16 vCPUs (AMD EPYC).", "Our DFT code, r²SCAN single point with band energies (10 atoms, 5×5×5 k-mesh, bands at 4 k-points): 18 s on 4 vCPUs (AMD EPYC).", "Our DFT code, r²SCAN DFPT Γ-point phonons, permittivity and Born charges with their ground state (10 atoms, 81 k-points, 192-point k-mesh for the density and further k-points of its own for the field's response): 1.8 min on 16 vCPUs (AMD EPYC).", "pydefect, finite-size charge corrections, 19 runs: 1 to 3 s each on 4 vCPUs, summing to 38 s.", "Its runs, timed or not, include those on the perfect crystal, and the semilocal search for the defect's structures."]}}